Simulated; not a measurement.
{"series": "Capture at the levels of B_Si–Ga_Si in silicon", "what_changes": "the charge", "about": "These values are gathered from the members' own records, and the series may have further members that aren't given here. A pair of members is compared in the methods that have both. The methods disagree on it if two put it in opposite orders, each by more than any stated margin, and it's otherwise too close to tell if one is within that margin. Signs are counted likewise. A percentage is null where the mean size is within the margin. Agreement between methods doesn't show that they're right.", "quantities": [{"quantity": "the level above the valence band, in eV", "methods_and_checks": ["DFT, in supercells of 120 to 224 sites, with the screened hybrid HSE06, r²SCAN with 1/ε∞ of exact exchange (DD-r²SCAN), the middle-range hybrid HISS and plain r²SCAN. Each has its own band edges and its own curves, along the line between the two charges' minima. A small v is a vacancy. HSE06's levels passed their lab check, missing 55 measured ones, mostly in Si, Ge and GaN, by 0.13 eV on average (10% of the gap), while HISS's and r²SCAN's failed it. HSE06's differences within a host missed by 0.14 eV, nearly their own mean size, its only three in oxides were about 0.4 eV too shallow, and no gate oxide or silicon nitride was checked."], "members": [{"member": "(0/-1)", "note": "Its own record has further notes.", "HSE06": 0.23, "DD-r²SCAN": 0.17, "HISS": 0.46}, {"member": "(-1/-2)", "note": "Its own record has further notes.", "HSE06": 0.42, "DD-r²SCAN": 0.44, "HISS": 0.62}], "agreement": {"margin": 0.03, "all methods": {"on_each_member's_sign": {"disagree": 0}, "on_each_pair's_order": {"disagree": 0}}, "DD-r²SCAN against HSE06": {"on_each_member's_sign": {"disagree": 0}, "on_each_pair's_order": {"disagree": 0}, "mean_difference": -0.02, "mean_absolute_difference_as_percent_of_the_mean_size": 12.3, "mean_absolute_difference_in_changes_between_members_as_percent_of_their_mean_size": 42.1}, "HISS against HSE06": {"on_each_member's_sign": {"disagree": 0}, "on_each_pair's_order": {"disagree": 0}, "mean_difference": 0.215, "mean_absolute_difference_as_percent_of_the_mean_size": 66.2, "mean_absolute_difference_in_changes_between_members_as_percent_of_their_mean_size": 15.8}}}, {"quantity": "the mean of the two charges' relaxation energies, in eV", "methods_and_checks": ["DFT, in supercells of 120 to 224 sites, with the screened hybrid HSE06, r²SCAN with 1/ε∞ of exact exchange (DD-r²SCAN), the middle-range hybrid HISS and plain r²SCAN. Each has its own band edges and its own curves, along the line between the two charges' minima. A small v is a vacancy. These missed their lab check: 20 in HSE06, mostly in GaN, were too large by 0.17 eV on average (53% of their mean), as an offset and not a factor, though changes within a host were good to 28%."], "members": [{"member": "(0/-1)", "note": "Its own record has further notes. HSE06's and DD-r²SCAN's rest on an extended curve.", "HSE06": 0.31, "DD-r²SCAN": 0.25, "HISS": 0.4}, {"member": "(-1/-2)", "note": "Its own record has further notes. HSE06's and DD-r²SCAN's rest on an extended curve.", "HSE06": 0.17, "DD-r²SCAN": 0.16, "HISS": 0.28}], "agreement": {"margin": 0.03, "all methods": {"on_each_member's_sign": {"disagree": 0}, "on_each_pair's_order": {"disagree": 0}}, "DD-r²SCAN against HSE06": {"on_each_member's_sign": {"disagree": 0}, "on_each_pair's_order": {"disagree": 0}, "mean_difference": -0.035, "mean_absolute_difference_as_percent_of_the_mean_size": 14.6, "mean_absolute_difference_in_changes_between_members_as_percent_of_their_mean_size": 35.7}, "HISS against HSE06": {"on_each_member's_sign": {"disagree": 0}, "on_each_pair's_order": {"disagree": 0}, "mean_difference": 0.1, "mean_absolute_difference_as_percent_of_the_mean_size": 41.7, "mean_absolute_difference_in_changes_between_members_as_percent_of_their_mean_size": 14.3}}}, {"quantity": "the classical barrier to capturing a hole, in eV, where the level is in the gap and the curves give one under 2.5", "methods_and_checks": ["DFT, in supercells of 120 to 224 sites, with the screened hybrid HSE06, r²SCAN with 1/ε∞ of exact exchange (DD-r²SCAN), the middle-range hybrid HISS and plain r²SCAN. Each has its own band edges and its own curves, along the line between the two charges' minima. A small v is a vacancy. These missed their lab check: half of 16 in HSE06 were 0.12 to 2.3 eV where the measured activation energy is under 0.09, so a high one doesn't show that the real capture is slow."], "members": [{"member": "(0/-1)", "note": "Its own record has further notes. HSE06's, DD-r²SCAN's and HISS's rest on an extended curve.", "HSE06": 0.0, "DD-r²SCAN": 0.01, "HISS": 0.02}, {"member": "(-1/-2)", "note": "Its own record has further notes. HSE06's is 0.2 to 1.2, by where the extension begins. HISS's rests on an extended curve. In HSE06 the range of the hole's barrier includes an extension from a point at which two orbitals seem to mix, which tends to be too high."}]}]}